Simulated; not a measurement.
{"formula": "SmCrTeO6", "space_group": "P-31c", "property": "electric field gradients and quadrupole couplings", "method": {"name": "r²SCAN+U (U = 1 eV on Cr)", "program": "our DFT code", "known_error": "In our tests on 74 crystals, none a known magnet or with a U, 83 quadrupole couplings lay typically 10% from the measured ones, but small ones can be far off, and in four salts with nearly degenerate d orbitals Fe's Mössbauer splittings were mostly 1.6 to 3 times too large."}, "notes": ["The gradients are for atoms at rest. Vzz is the tensor's principal value of largest size. A coupling is the size of eQVzz/h, for the isotope's tabulated quadrupole moment Q (Stone, IAEA, INDC(NDS)-0833, 2021).", "Spin–orbit coupling is left out, which can move the gradients at and beside Te. In our tests it moved some heavy elements' by next to nothing, and Bi's in Bi₂Se₃ by over half.", "The gradients are those of the magnetic state, whose order, uneven filling of the orbitals or slight distortion can give a site a gradient or an asymmetry that the structure's symmetry forbids. Where it makes a site's atoms differ, the largest is given. An NQR line leaves out the hyperfine field of that order, which would split it.", "Any hyperfine field from the 4f moments of Sm is left out.", "The remaining notes are on the crystal's structure and ground state.", "Sm is calculated as trivalent, with its 4f electrons held in the core, so their moment and levels are left out. Its PAW file is pslibrary's, regenerated with an added f projector that was set by agreement with VASP.", "Sm's empty 4f level may really lie below the conduction band, and narrow the gap.", "In our tests on oxides, the gap in r²SCAN with a U missed measured ones by 0.5 eV on average, and was about as often too wide as too narrow.", "The ground state's values with spin–orbit coupling are our DFT code's without it, plus the changes that VASP finds in r²SCAN+U, since our DFT code can't add it with our PAW files that hold 4f electrons in the core.", "r²SCAN+U can choose the wrong magnetic order, or give one to a crystal that really has none."], "values": {"sites": {"Sm": {"Vzz_1e21_V_per_m2": null}, "Cr": {"Vzz_1e21_V_per_m2": 0.94, "asymmetry": 0.02, "isotope": "53Cr", "quadrupole_coupling_size_MHz": 3.4, "highest_NQR_line_MHz": 1.7}, "Te": {"Vzz_1e21_V_per_m2": 2.98, "asymmetry": 0.04}, "O": {"Vzz_1e21_V_per_m2": 9.65, "asymmetry": 0.65, "Vzz_axis": "towards a neighbouring Te", "isotope": "17O", "quadrupole_coupling_size_MHz": 5.98, "highest_NQR_line_MHz": 1.68}}}, "structure": {"cell": {"a": 5.144, "c": 10.007}, "sites": [["Sm", "2b", 0, 0, 0], ["Cr", "2c", "1/3", "2/3", 0.25], ["Te", "2d", "2/3", "1/3", 0.25], ["O", "12i", 0.009, 0.3702, 0.6427]], "relaxed_in": "r²SCAN+U (U = 1 eV on Cr)", "starting_structure": "a calculated one from the Materials Project"}, "ground_state": {"method": "r²SCAN+U", "program": "our DFT code", "energy_above_hull_meV_per_atom": 0, "magnetic_order_without_4f_moments": "antiferromagnetic"}, "notes_on_the_results": {"notes": ["In 10²¹ V/m², Vzz comes out as −8.6 (asymmetry 0.00) at Sm. That isn't given as a value, since the 4f electrons are frozen as a round shell, which leaves out their own gradient.", "By Löwdin's projections, O's p orbital along the axis of Vzz holds 1.52 electrons, and the two across it 1.77 each on average. These counts move charge from anions to cations, so they compare only between sites with like neighbours, and to about 0.03 electron. In our tests such counts followed large changes of a gradient, but not always those of about 10%."]}, "run_times": {"this_property": ["Our DFT code, r²SCAN+U single point with electric field gradients (36 atoms, 128 k-points, spin-polarised): 39 s on 16 vCPUs (AMD EPYC).", "Our DFT code, r²SCAN+U single point (36 atoms, 128 k-points, spin-polarised): 63 s on 16 vCPUs (AMD EPYC).", "Together these used 27 vCPU-minutes."]}}